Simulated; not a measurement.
{"formula": "KZn4(BO3)3", "space_group": "P2/c", "property": "a U for most anions' p and metals' d shells, and the gap", "method": {"name": "ACBN0, starting from the crystal as relaxed in r²SCAN", "program": "Octopus 16.4; Quantum ESPRESSO 7.5", "run_in": "PBEsol+U by ACBN0", "as_run": ["Octopus calculated a U, less its J, for each shell below, from its own orbitals and occupations by ACBN0, self-consistently in PBEsol, without spin or spin–orbit coupling and with no atom moved."], "by_quantity": ["band gap: PBEsol with ACBN0's U's"], "in_general": "ACBN0 gives most anions' p shells and most metals' filled or filling d shells a U, from their Hartree–Fock energy, self-consistently in PBEsol without spin–orbit coupling. Its orbitals aren't orthogonalised, which can change gaps by 1 eV. A magnet starts from its ground state's order, and its orbitals' states aren't searched. On 67 crystals, four magnetic, our tests missed measured gaps by 0.5 eV on average, and by up to 2.4. Octopus calculates the U's and the bands, and Quantum ESPRESSO checks the gap with the same U's. Our own scripts read the gaps from them."}, "notes": ["Octopus calculated a U, less its J, for each shell below, from its own orbitals and occupations by ACBN0, self-consistently in PBEsol, without spin or spin–orbit coupling and with no atom moved.", "The band edges were sought on the k-mesh, and at the ground state's own edges and nearest valleys."], "values": {"band_gap_by_ACBN0_in_eV": 4.85, "mean_U_of_the_most_electronegative_anion's_p_shell_by_ACBN0_in_eV": 5.5}, "structure": {"cell": {"a": 6.891, "b": 4.99, "c": 12.508, "beta": 92.81}, "sites": [["K", "2e", 0, 0.2012, 0.25], ["Zn", "4g", 0.208, 0.337, 0.5601], ["Zn", "4g", 0.4881, 0.1515, 0.1231], ["B", "2f", 0.5, 0.6557, 0.25], ["B", "4g", 0.1868, 0.1507, 0.9502], ["O", "2f", 0.5, 0.3793, 0.25], ["O", "4g", 0.039, 0.2497, 0.8882], ["O", "4g", 0.2576, 0.1091, 0.4337], ["O", "4g", 0.2742, 0.2943, 0.0347], ["O", "4g", 0.4072, 0.2066, 0.6674]], "relaxed_in": "r²SCAN", "starting_structure": "a measured one from the Crystallography Open Database"}, "notes_on_the_results": {"notes": ["Hubbard U: Zn1 3d 10.45, Zn2 3d 10.11, O1 2p 5.28, O2 2p 5.89, O3 2p 5.34, O4 2p 5.30 and O5 2p 5.39 eV. No other shell gets one. A state counts towards a U by its share on that shell, so the U is smaller, often by half, where the shell's band mixes with another.", "Band gap: those U's give 4.85 eV (Quantum ESPRESSO, which checks it, gives 4.86 eV). It is indirect, and the least direct one is 4.90 eV. In plain PBEsol, on the same structure, the gap is 2.90 eV."]}, "run_times": {"this_calculation": ["Octopus, PBEsol ACBN0 self-consistent DFT+U ground state with a second run without U (34 atoms, 16 k-points, 30×42×74 real-space grid): 96 min on 32 vCPUs (AMD EPYC)."]}}